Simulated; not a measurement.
{"series": "Core levels after a step on hydroxylated monoclinic HfO₂(-111), with 2.3 terminal OH and 2.3 bridging OH per nm²: MCl₅ binds at O–H and loses Cl as HCl", "what_changes": "the central atom M", "about": "These values are gathered from the members' own records, and the series may have further members that aren't given here. A pair of members is compared in the methods that have both. The methods disagree on it if two put it in opposite orders, each by more than any stated margin, and it's otherwise too close to tell if one is within that margin. Signs are counted likewise. A percentage is null where the mean size is within the margin. Agreement between methods doesn't show that they're right.", "quantities": [{"quantity": "Cl 2p3/2 binding energy from the clean face's vacuum level, in eV", "methods_and_checks": ["Plane-wave PAW DFT in VASP 6.6.1, as the difference of total energies with and without a core hole, corrected on a surface for the hole's periodic images. Each functional takes the same structure, which r²SCAN+rVV10 in our DFT code relaxed, mostly from a learned potential's proposal. Each element's binding energies are tied to one measured line, so the functionals' agreement on their size shows little, and it's their changes between members that test them. The runs have a frozen core, and on our test molecules r²SCAN's 2p shifts of Al, Si, P and S were on average 6 to 7% larger than all-electron PySCF's, by up to 0.6 eV, and some metals' were off by as large a share or more. A small shift whose initial- and final-state parts nearly cancel can be off by a larger one. A member with unlike atoms of an element gives the sort that its note names. Unless the quantity names an element, that atom can be of another element from one member to the next, as the one that binds comes first. Outside metals each face has its own zero, its vacuum level, so a change of binding energy between faces includes that of their potentials, and spectra wouldn't show it as it stands. Members can differ in their site and coverage, and their own records have the known errors."], "members": [{"member": "Mo", "note": "2p3/2 of Cl in Cl4Mo, bonded to Mo, and to Hf of the surface; the mean of 1 at 203.66 and 2 at 204.07 in r²SCAN; its own record has a doubt; its sort is unchecked against measurements", "r²SCAN": 203.93, "HSE06": 203.99, "PBEsol": 203.93}, {"member": "Ta", "note": "2p3/2 of Cl in Cl4Ta, bonded to Ta, and to Hf of the surface; the mean of 1 at 203.72 and 1 at 204.10 in r²SCAN; its own record has a doubt; its sort is unchecked against measurements", "r²SCAN": 203.91, "HSE06": 203.96, "PBEsol": 203.92}, {"member": "W", "note": "2p3/2 of Cl in Cl4W, bonded to W, and to Hf of the surface; the mean of 1 at 203.64 and 2 at 203.96 in r²SCAN; its own record has a doubt; its sort is unchecked against measurements", "r²SCAN": 203.86, "HSE06": 203.9, "PBEsol": 203.87}], "agreement": {"margin": 0.1, "all methods": {"on_each_member's_sign": {"agree": 3, "disagree": 0}, "on_each_pair's_order": {"agree": 0, "disagree": 0, "too_close_to_tell": 3}}, "HSE06 against r²SCAN": {"on_each_member's_sign": {"agree": 3, "disagree": 0}, "on_each_pair's_order": {"agree": 0, "disagree": 0, "too_close_to_tell": 3}, "mean_difference": 0.05, "mean_absolute_difference_as_percent_of_the_mean_size": 0.0, "mean_absolute_difference_in_changes_between_members_as_percent_of_their_mean_size": null}, "PBEsol against r²SCAN": {"on_each_member's_sign": {"agree": 3, "disagree": 0}, "on_each_pair's_order": {"agree": 0, "disagree": 0, "too_close_to_tell": 3}, "mean_difference": 0.00667, "mean_absolute_difference_as_percent_of_the_mean_size": 0.0, "mean_absolute_difference_in_changes_between_members_as_percent_of_their_mean_size": null}}}, {"quantity": "shift from the substrate's own line, of a surface atom that the species has changed, in eV", "methods_and_checks": ["Plane-wave PAW DFT in VASP 6.6.1, as the difference of total energies with and without a core hole, corrected on a surface for the hole's periodic images. Each functional takes the same structure, which r²SCAN+rVV10 in our DFT code relaxed, mostly from a learned potential's proposal. Each element's binding energies are tied to one measured line, so the functionals' agreement on their size shows little, and it's their changes between members that test them. The runs have a frozen core, and on our test molecules r²SCAN's 2p shifts of Al, Si, P and S were on average 6 to 7% larger than all-electron PySCF's, by up to 0.6 eV, and some metals' were off by as large a share or more. A small shift whose initial- and final-state parts nearly cancel can be off by a larger one. A member with unlike atoms of an element gives the sort that its note names. Unless the quantity names an element, that atom can be of another element from one member to the next, as the one that binds comes first. Outside metals each face has its own zero, its vacuum level, so a change of binding energy between faces includes that of their potentials, and spectra wouldn't show it as it stands. Members can differ in their site and coverage, and their own records have the known errors."], "members": [{"member": "Mo", "note": "4f7/2 of surface Hf bonded to 6 O, and to Cl of the species; its own record has a doubt; its sort is unchecked against measurements", "r²SCAN": 0.22, "HSE06": 0.26, "PBEsol": 0.16}, {"member": "Ta", "note": "4f7/2 of surface Hf bonded to 6 O, and to Cl of the species; its own record has a doubt; its sort is unchecked against measurements", "r²SCAN": 0.23, "HSE06": 0.25, "PBEsol": 0.2}, {"member": "W", "note": "4f7/2 of surface Hf bonded to 6 O, and to Cl of the species; its own record has a doubt; its sort is unchecked against measurements", "r²SCAN": 0.22, "HSE06": 0.32, "PBEsol": 0.11}], "agreement": {"margin": 0.1, "all methods": {"on_each_member's_sign": {"agree": 3, "disagree": 0}, "on_each_pair's_order": {"agree": 0, "disagree": 0, "too_close_to_tell": 3}}, "HSE06 against r²SCAN": {"on_each_member's_sign": {"agree": 3, "disagree": 0}, "on_each_pair's_order": {"agree": 0, "disagree": 0, "too_close_to_tell": 3}, "mean_difference": 0.0533, "mean_absolute_difference_as_percent_of_the_mean_size": 23.9, "mean_absolute_difference_in_changes_between_members_as_percent_of_their_mean_size": null}, "PBEsol against r²SCAN": {"on_each_member's_sign": {"agree": 3, "disagree": 0}, "on_each_pair's_order": {"agree": 0, "disagree": 0, "too_close_to_tell": 3}, "mean_difference": -0.0667, "mean_absolute_difference_as_percent_of_the_mean_size": 29.9, "mean_absolute_difference_in_changes_between_members_as_percent_of_their_mean_size": null}}}]}